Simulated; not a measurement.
{"formula": "Ca2Co3O8", "space_group": "P-1", "property": "infrared spectrum", "method": {"name": "r²SCAN+U (U = 2.3 eV on Co), from the harmonic vibrations at Γ and the Born charges, with those charges from Berry phases, and with the electronic permittivity in HSE06", "program": "dft", "known_error": "In our tests of r²SCAN on 200 measured infrared and Raman lines of 41 crystals, half of the frequencies were within 1.6% and nine in ten within 7%, soft ones worst, but no intensity was compared with a measurement; none of those tests was on a magnet."}, "notes": ["In our tests HSE06's electronic permittivity was 5% below the measured one in MnO, and 7 to 25% below PBEsol+U's in four oxides.", "By symmetry, the optical modes are 18Ag, seen in Raman spectra alone; and 18Au, seen in infrared spectra alone.", "Only a few kinds of bond are examined in naming a mode's motion, so it may also stretch others.", "The magnetic order has less symmetry than the atoms, and the modes are averaged over its domains, so any splitting that it causes is left out.", "The lines are at their harmonic, transverse frequencies. Stability away from Γ wasn't calculated. Intensities are areas, averaged over directions and for a mole of the formula as it's written. A relative one has the largest as 100, and is null where symmetry forbids the line. Only the main shares of the kinetic energy are given.", "The remaining notes are on the crystal's structure and ground state.", "In our tests on oxides, the gap in r²SCAN with a U missed measured ones by 0.5 eV on average, and was about as often too wide as too narrow.", "r²SCAN+U can choose the wrong magnetic order, or give one to a crystal that really has none.", "With a U, an order of the d orbitals can distort a crystal far more than it really does."], "caution": "The crystal's structure or ground state is in some doubt; see the notes after the results.", "structure": {"cell": {"a": 4.899, "b": 5.729, "c": 6.114, "alpha": 116.89, "beta": 107.35, "gamma": 90.07}, "sites": [["Ca", "2i", 0.1725, 0.7216, 0.4505], ["Co", "1a", 0, 0, 0], ["Co", "2i", 0.4951, 0.2559, 0.0006], ["O", "2i", 0.1059, 0.6824, 0.8093], ["O", "2i", 0.1153, 0.1237, 0.8021], ["O", "2i", 0.4036, 0.0887, 0.1924], ["O", "2i", 0.4644, 0.5895, 0.2052]], "relaxed_in": "r²SCAN+U (U = 2.3 eV on Co)", "starting_structure": "a calculated one from the Materials Project"}, "values": {"infrared_active_lines": 18, "strongest_line_cm-1": 527, "its_intensity_km_per_mol": 2370, "total_intensity_km_per_mol": 9580, "highest_polar_longitudinal_frequency_cm-1": 745, "lines": [{"frequency_cm-1": 185, "symmetry": "Au", "relative_intensity": 5, "raman_active": false, "kinetic_energy": "Ca 63%, Co 24%"}, {"frequency_cm-1": 199, "symmetry": "Ag", "relative_intensity": null, "raman_active": true, "kinetic_energy": "Ca 40%, Co 33%, O 28%"}, {"frequency_cm-1": 204, "symmetry": "Au", "relative_intensity": 2, "raman_active": false, "kinetic_energy": "Ca 48%, O 28%, Co 24%"}, {"frequency_cm-1": 220, "symmetry": "Ag", "relative_intensity": null, "raman_active": true, "kinetic_energy": "Ca 88%"}, {"frequency_cm-1": 232, "symmetry": "Ag", "relative_intensity": null, "raman_active": true, "kinetic_energy": "Ca 92%"}, {"frequency_cm-1": 235, "symmetry": "Au", "relative_intensity": 12, "raman_active": false, "kinetic_energy": "Ca 50%, O 28%, Co 22%"}, {"frequency_cm-1": 261, "symmetry": "Ag", "relative_intensity": null, "raman_active": true, "kinetic_energy": "O 52%, Ca 24%, Co 24%"}, {"frequency_cm-1": 289, "symmetry": "Ag", "relative_intensity": null, "raman_active": true, "kinetic_energy": "O 89%"}, {"frequency_cm-1": 292, "symmetry": "Au", "relative_intensity": 25, "raman_active": false, "kinetic_energy": "Ca 42%, Co 39%, O 19%"}, {"frequency_cm-1": 299, "symmetry": "Ag", "relative_intensity": null, "raman_active": true, "kinetic_energy": "Co 50%, Ca 28%, O 22%"}, {"frequency_cm-1": 303, "symmetry": "Au", "relative_intensity": 5, "raman_active": false, "kinetic_energy": "Co 74%, O 16%"}, {"frequency_cm-1": 348, "symmetry": "Au", "relative_intensity": 11, "raman_active": false, "kinetic_energy": "O 54%, Co 34%"}, {"frequency_cm-1": 348, "symmetry": "Ag", "relative_intensity": null, "raman_active": true, "kinetic_energy": "O 50%, Co 41%"}, {"frequency_cm-1": 358, "symmetry": "Au", "relative_intensity": 3, "raman_active": false, "kinetic_energy": "O 93%"}, {"frequency_cm-1": 404, "symmetry": "Au", "relative_intensity": 28, "raman_active": false, "kinetic_energy": "O 69%, Co 30%"}, {"frequency_cm-1": 410, "symmetry": "Ag", "relative_intensity": null, "raman_active": true, "kinetic_energy": "O 48%, Co 47%"}, {"frequency_cm-1": 425, "symmetry": "Ag", "relative_intensity": null, "raman_active": true, "kinetic_energy": "O 90%", "motion": "stretches Co–O"}, {"frequency_cm-1": 439, "symmetry": "Au", "relative_intensity": 2, "raman_active": false, "kinetic_energy": "Co 49%, O 49%"}, {"frequency_cm-1": 450, "symmetry": "Ag", "relative_intensity": null, "raman_active": true, "kinetic_energy": "O 65%, Co 34%"}, {"frequency_cm-1": 468, "symmetry": "Au", "relative_intensity": 26, "raman_active": false, "kinetic_energy": "O 89%", "motion": "stretches Co–O"}, {"frequency_cm-1": 468, "symmetry": "Ag", "relative_intensity": null, "raman_active": true, "kinetic_energy": "O 96%", "motion": "stretches Co–O"}, {"frequency_cm-1": 481, "symmetry": "Au", "relative_intensity": 10, "raman_active": false, "kinetic_energy": "O 68%, Co 30%", "motion": "stretches Co–O"}, {"frequency_cm-1": 509, "symmetry": "Ag", "relative_intensity": null, "raman_active": true, "kinetic_energy": "O 84%, Co 15%", "motion": "stretches Co–O"}, {"frequency_cm-1": 527, "symmetry": "Au", "relative_intensity": 100, "raman_active": false, "kinetic_energy": "O 76%, Co 24%", "motion": "stretches Co–O"}, {"frequency_cm-1": 530, "symmetry": "Ag", "relative_intensity": null, "raman_active": true, "kinetic_energy": "O 87%", "motion": "stretches Co–O"}, {"frequency_cm-1": 548, "symmetry": "Au", "relative_intensity": 59, "raman_active": false, "kinetic_energy": "O 86%", "motion": "stretches Co–O"}, {"frequency_cm-1": 563, "symmetry": "Ag", "relative_intensity": null, "raman_active": true, "kinetic_energy": "O 91%", "motion": "stretches Co–O"}, {"frequency_cm-1": 577, "symmetry": "Au", "relative_intensity": 31, "raman_active": false, "kinetic_energy": "O 77%, Co 23%", "motion": "stretches Co–O"}, {"frequency_cm-1": 580, "symmetry": "Ag", "relative_intensity": null, "raman_active": true, "kinetic_energy": "O 94%", "motion": "stretches Co–O"}, {"frequency_cm-1": 596, "symmetry": "Au", "relative_intensity": 13, "raman_active": false, "kinetic_energy": "O 94%", "motion": "stretches Co–O"}, {"frequency_cm-1": 604, "symmetry": "Ag", "relative_intensity": null, "raman_active": true, "kinetic_energy": "O 91%", "motion": "stretches Co–O"}, {"frequency_cm-1": 620, "symmetry": "Au", "relative_intensity": 24, "raman_active": false, "kinetic_energy": "O 83%, Co 16%", "motion": "stretches Co–O"}, {"frequency_cm-1": 647, "symmetry": "Ag", "relative_intensity": null, "raman_active": true, "kinetic_energy": "O 99%", "motion": "stretches Co–O"}, {"frequency_cm-1": 648, "symmetry": "Au", "relative_intensity": 11, "raman_active": false, "kinetic_energy": "O 88%", "motion": "stretches Co–O"}, {"frequency_cm-1": 666, "symmetry": "Au", "relative_intensity": 37, "raman_active": false, "kinetic_energy": "O 70%, Co 30%", "motion": "stretches Co–O"}, {"frequency_cm-1": 688, "symmetry": "Ag", "relative_intensity": null, "raman_active": true, "kinetic_energy": "O 96%", "motion": "stretches Co–O"}]}, "ground_state": {"method": "r²SCAN+U", "program": "dft", "energy_above_hull_meV_per_atom": 40, "magnetic_order": "ferrimagnetic", "kind_of_order_is_decided_in_this_method": false}, "notes_on_the_results": {"notes": ["The Born charges, as means over directions and each element's atoms, are 2.71 for Ca, 3.31 for Co and −1.92 for O. A line's dipole needn't follow from the mean Born charges, since their principal values run from 2.11 to 3.79 for Ca, from 0.84 to 5.91 for Co and from −3.06 to −0.72 for O.", "The remaining notes are on the crystal's structure and ground state.", "The crystal's relaxation began in space group C2/m with 13 atoms in the primitive cell, and didn't keep that symmetry.", "Learned potentials relaxed some other structures of this formula and put them higher, and DFT didn't calculate them, so one may still be lower.", "The magnetic order is undecided, since the lowest states are too close to rank with confidence."]}, "run_times": {"this_property": ["r²SCAN+U finite-difference Γ-point phonons with their ground state (13 atoms, 120 k-points, spin-polarised): 20 min on 16 vCPUs (Intel Xeon).", "r²SCAN+U single point with Berry-phase polarisation, 79 runs (13 atoms, 150 k-points, spin-polarised): 11 to 73 s each on 16 vCPUs, summing to 28 min.", "HSE06 single point (13 atoms, 36 k-points, spin-polarised): 1.8 min on 16 vCPUs (AMD EPYC).", "HSE06 DFPT permittivity and Born charges with their ground state (13 atoms, 36 k-points, further k-points of its own for the field's response, spin-polarised): 7.8 min on 16 vCPUs (Intel Xeon).", "Together these used 15 vCPU-hours."]}}